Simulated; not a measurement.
{"formula": "HgIn4P4S", "space_group": "R3m", "property": "point defect", "of": {"defect": "In vacancy", "site": ["In", "3a", 0, 0, 0.5969]}, "method": {"name": "HSE06 supercell at one k-point, with the atoms held where r²SCAN+rVV10 left them after a search in PBEsol, and corrected for its size", "program": "VASP 6.6.1, with our DFT code for the band gap and the permittivities, and pydefect 0.10.1 for the correction"}, "notes": ["Charges from +1 to −3 were calculated, in a supercell of 70 atoms whose images lie 11.0 Å apart. There, at one mean-value k-point, away from Γ, VASP relaxed 30 defect structures with PBEsol, and then, with r²SCAN+rVV10, the best at each charge that the defect held. A relaxation stops, often at its first step in the second functional, once it is predicted to gain under 4 meV more in the first or 8 meV in the second, and that gain is counted. One that runs out of steps may have up to 50 meV left. The size correction (after Kumagai and Oba) uses a static permittivity of 13.1 to 15.1 by axis. Of three sites it is on the one that is lowest at a charge of −3, by 0.45 and 0.63 eV in PBEsol. Its other charges were started only there, and on another site its levels may differ. Of the four sites that In has, only three were calculated.", "The remaining notes are on the crystal's structure and ground state.", "Without spin–orbit coupling, a narrow gap in r²SCAN+rVV10 of a compound of Sb, Te, Hg or Tl can be too wide as well as too narrow."], "caution": "Some of these results are doubtful; see the notes after them.", "structure": {"cell": {"a": 4.158, "c": 51.099}, "sites": [["Hg", "3a", 0, 0, 0], ["In", "3a", 0, 0, 0.1974], ["In", "3a", 0, 0, 0.3976], ["In", "3a", 0, 0, 0.5969], ["In", "3a", 0, 0, 0.7975], ["P", "3a", 0, 0, 0.0481], ["P", "3a", 0, 0, 0.2474], ["P", "3a", 0, 0, 0.4477], ["P", "3a", 0, 0, 0.8475], ["S", "3a", 0, 0, 0.6455]], "relaxed_in": "r²SCAN+rVV10", "starting_structure": "a calculated one, made by putting other elements into a structure from the Materials Project or the Crystallography Open Database and relaxing it with the learned potential PET-OMat"}, "values": {"host_band_gap_eV": 1.17, "stable_charges": null, "transition_levels": [{"charges": "+1/-3", "above_valence_band_eV": null, "below_conduction_band_eV": null}]}, "ground_state": {"method": "r²SCAN+rVV10", "program": "our DFT code", "energy_above_hull_meV_per_atom": 26, "magnetic_order": "none"}, "notes_on_the_results": {"notes": ["VASP then ran HSE06 on six of the defect's structures and on the perfect cell, with the atoms held. Those are the states that were stable in r²SCAN or might become so, and the hybrid hasn't tested any other charge. The valence-band top is the perfect cell's highest level, moved by r²SCAN's step from its k-point to the true top, and the gap of 1.2 eV is HSE06's by our DFT code. These values leave out spin–orbit coupling, which narrows the ground state's gap by 0.04 eV.", "The study in r²SCAN has these doubts. The closed shell at a charge of −1 came out unstable beside a stable open one, from whose structure it wasn't started. So a lower form or spin of it may have been missed, and its energy and levels aren't settled. That charge may be the lowest in mid-gap, so the energy there isn't settled. With the Fermi level at the conduction-band bottom, Hg on In's site and a distant vacancy of Hg together cost 0.8 eV less, so there this vacancy may turn into such a pair. The hybrid ran only on its structures, so a level beside a charge of −1 isn't settled here either.", "As the Fermi level rises through the gap, the defect's charge seems to go from +1 to −3. (+1/−3) isn't settled, and came out 0.93 eV above the valence-band top and 0.23 eV below the conduction-band bottom. It takes more than one electron at once (negative U), and there the charge 0 lies 0.20 eV higher, −1 lies 0.19 eV higher and −2 lies 0.01 eV higher.", "Counting from the valence-band top, the study from r²SCAN+rVV10's energies, in the same gap, has (+1/−2) at 0.80 eV; (−2/−3) at 0.94 eV. Not all of that study's levels are settled.", "At a charge of −3, its nearest S (at first 2.48 Å away) moves about 0.25 Å inwards, and its 3 nearest P (at first 2.54 Å away) move about 0.3 Å inwards. At a charge of +1, one P atom nearby moves 2.6 Å, into the empty site, and then has 1 S at 2.11 Å and 2 P at 2.28 Å.", "At a charge of −1 or above, the vacancy's holes can bond the anions around it in many ways. So further starting structures brought those anions together, or moved one towards the empty site. The most promising new structures, if any, were also relaxed in r²SCAN+rVV10, and count where it finds them clearly lower. A still lower one isn't ruled out. That near the conduction-band bottom, and at so high a charge, (+1/−3) may not lie in the gap at all, given the error of the correction for the cell's size.", "At a charge of +1 it has in effect become P on In's site beside a vacancy of P. No barrier to that change was calculated, so a plain vacancy may persist, with other levels. Only the nearest neighbours are listed, so longer bonds may be left out."], "on_the_method": {"known_error": "This sort of defect wasn't checked systematically, but donors' levels deeper than 0.1 eV were 0.3 eV from measured ones on average, and anion vacancies' 0.5 eV."}}, "run_times": {"this_property": ["Our DFT code, r²SCAN single point, 2 runs (10 atoms): 12 s (49 k-points) and 19 s (196 k-points) on 4 vCPUs (AMD EPYC).", "Our DFT code, r²SCAN single point with band energies, 2 runs (10 atoms, 121 k-points): 11 s (bands at 3 k-points) and 28 s (bands at 72 k-points) on 4 vCPUs (AMD EPYC).", "Our DFT code, HSE06 single point with band energies (10 atoms, 100 k-points, bands at 1 k-point): 29 min on 16 vCPUs (AMD EPYC).", "Our DFT code, r²SCAN single point with band energies (10 atoms, 100 k-points, bands at 4 k-points): 9 s on 4 vCPUs (AMD EPYC).", "Our DFT code, r²SCAN DFPT Γ-point phonons, permittivity and Born charges with their ground state (10 atoms, 121 k-points, 800-point k-mesh for the density and further k-points of its own for the field's response): 1.8 min on 16 vCPUs (AMD EPYC).", "pydefect, finite-size charge corrections, 44 runs: 2 to 9 s each on 4 vCPUs, summing to 2.5 min.", "Its runs, timed or not, include those on the perfect crystal, and the semilocal search for the defect's structures."]}}